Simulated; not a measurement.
{"property": "migration barrier of a dopant or an impurity", "host": "ZrSiO4", "host_structure": "zircon-type", "guest": "Pt", "defect": "interstitial Pt", "charge": 0, "unpaired_electrons": 0, "choice_of_charge": "A rough first look in r²SCAN tried the charges +2, +1 and 0. This one was taken as the lowest of those over part of the gap. It needn't be the stable one at a given Fermi level.", "definition": "The highest point of the lowest path that was found on which the guest can travel without end in at least one direction, counted from the defect's lowest form (a form is a relaxed local minimum), at a fixed charge and spin. As for diffusion in equilibrium, the path needn't pass through that form, though a guest that starts there has to get out of it first. The guest may take a host atom's site while that atom stays beside it (within 3.3 Å for the lowest form, unless the path has a lower one, and about 4.7 Å on the way, or 0.3 Å more in the larger cell). It leaves out the energy to form the defect, and any trapping at others.", "method": "Plane-wave PAW DFT in our DFT code, on the host's r²SCAN lattice, with the supercell fixed and all atoms free. Forms were relaxed from many starts and joined by climbing-image elastic bands, in r²SCAN at 420 eV, in 96 sites with one mean-value k-point. The search then went on from its low forms and hops in 324 sites with the Γ point. In all it took 84 relaxations and 51 bands in r²SCAN. r²SCAN's barrier is from single points on the deciding structures, at 520 eV with one mean-value k-point. HSE06's adds to each of those the change from r²SCAN to HSE06 in the 96-site cell, where both relaxed the forms and the bands. HSE06 had no search of its own. The barrier has no spin polarisation. Single points at 420 eV, with the searches' k-points, then tested the lowest form and the highest saddle against r²SCAN's triplet and, if that lay under 2.5 eV above, against a start with opposite spins. Warnings about magnetism can come from those. There is no zero-point, thermal, spin–orbit or added dispersion term.", "known_errors": "Against measured barriers of interstitials, r²SCAN missed 13 in covalent semiconductors, mostly silicon, by 0.11 eV on average (at worst 0.75 too low); 5 of H, Li and He in TiO₂, SnO₂ and In₂O₃ by 0.42 eV on average (at worst 1.15 too low); and 10 loosely measured ones, most in nitrides, by 0.43 eV on average (at worst 1.15 too low). HSE06 did about as well. None was of a halogen or in HfO₂, ZrO₂ or Al₂O₃, and a measured barrier can include trapping or be along a harder direction. The search can miss a lower form or path. A second one, with other random starts and twice the effort, moved 3 of 97 barriers by over 0.1 eV. VASP, on the same structures, came within 0.02 eV of 18 r²SCAN barriers of closed-shell defects in hosts with a gap, on average, and 0.11 at worst.", "migration_barrier_eV": {"r2SCAN": 0.75, "HSE06": 0.71}, "r2SCAN_barrier_is_for_travel": "along [0 0 1]", "directions": {"about": "These are r²SCAN's as relaxed, and those by extent count from form A. Directions and planes are in the conventional cell, and stand for their equivalents, which together may span more dimensions than one path does. All but the lowest had a lighter search, and so are upper bounds.", "r2SCAN_barriers_by_extent_of_travel_eV": {"along [0 0 1]": 0.75, "in all three dimensions": 2.66}}, "path": {"about": "Structures and energies here are r²SCAN's as relaxed, before the final single points, and energies count from form A. A letter stands for all of a form's copies by symmetry, and a hop may be taken either way. Up to five of the lowest forms are listed, with those on the path. Other atoms than those named may lie well off their sites.", "forms": {"A": {"r2SCAN_energy_eV": 0.0, "is": "Pt between the sites. Nearest to the guest are 2 O at 2.00 to 2.01 Å and 2 Si at 2.36 to 2.38 Å."}, "B": {"r2SCAN_energy_eV": 0.51, "is": "Pt between the sites. Nearest to the guest are 2 O at 2.01 to 2.02 Å, 1 Si at 2.39 Å and 1 Zr at 2.47 Å."}}, "hops": [{"hop": 1, "between": ["A", "B"], "largest_moves": "Pt by 0.9 Å", "r2SCAN_energies_along_it_eV": [0.0, 0.15, 0.75, 0.6, 0.51], "is_the_highest": true}, {"hop": 2, "between": ["A", "B"], "largest_moves": "Pt by 1.1 Å", "r2SCAN_energies_along_it_eV": [0.0, 0.03, 0.35, 0.63, 0.51]}], "a_sequence_of_hops_that_repeats": [1, 2], "at_the_highest_saddle": "Nearest to the guest are 1 O at 2.02 Å, 3 O at 2.24 to 2.41 Å and 1 Si at 2.38 Å."}, "r2SCAN_as_relaxed_by_sites_in_the_supercell_eV": {"96": 0.77, "324": 0.75, "96, for the larger cell's form and saddle": 0.77}, "structures": {"about": "The cells are the host's r²SCAN ones. The atoms are those within 4.5 Å of the guest, in Å from it, as r²SCAN relaxed them. The saddle needn't lie beside the lowest form.", "space_group": "I4_1/amd (141)", "conventional_cell_ang": [[6.624, 0.0, 0.0], [0.0, 6.624, 0.0], [0.0, 0.0, 5.988]], "supercell_ang": [[-9.935, 9.935, 8.982], [9.935, -9.935, 8.982], [9.935, 9.935, -8.982]], "lowest_form": ["Pt 0.00 0.00 0.00", "O 1.97 -0.18 0.28", "O -1.98 -0.18 -0.28", "Si 1.64 -1.48 -0.82", "Si -1.67 -1.49 0.82", "O -0.46 2.21 1.19", "O 0.44 2.22 -1.20", "O -0.53 -1.73 2.00", "O 0.50 -1.74 -2.01", "Zr 1.69 2.05 0.77", "Zr -1.71 2.05 -0.77", "O 1.67 -2.62 0.34", "Zr 1.64 -1.41 2.27", "O -1.69 -2.62 -0.35", "Zr -1.66 -1.41 -2.28", "O 1.61 0.73 2.64", "O -1.63 0.73 -2.64", "Si 1.66 1.99 -2.26", "Si -1.68 1.98 2.25", "O 2.87 1.98 -1.17", "O -2.89 1.97 1.17", "O 1.60 0.72 -3.27", "O -1.63 0.71 3.26", "O 2.88 -1.43 -1.87", "O -2.91 -1.43 1.86", "Zr 1.66 -1.41 -3.78", "Zr -1.68 -1.41 3.77", "O 3.76 1.97 1.18", "O 3.75 -1.41 1.84", "O -3.78 1.96 -1.18", "O -3.77 -1.40 -1.85", "O 0.43 -1.35 4.19", "O -0.45 -1.35 -4.20", "O 1.70 4.10 0.35", "O -1.72 4.10 -0.36", "O 1.69 3.17 2.69", "O -1.71 3.17 -2.69"], "highest_saddle": ["Pt 0.00 0.00 0.00", "O -0.06 -1.93 -0.57", "O 1.59 0.94 1.26", "O 0.12 2.16 -0.86", "Si 1.31 -1.41 -1.39", "O -2.21 0.76 0.58", "Zr 1.35 -1.41 1.70", "Si 1.43 2.16 0.15", "Zr -2.14 -1.47 0.12", "O -0.81 -1.53 2.09", "O -2.16 -0.14 -1.82", "O 1.37 -0.17 -2.50", "O 2.51 -1.48 -0.27", "Zr -2.08 1.97 -1.36", "Si -2.06 1.98 1.65", "O -0.78 1.94 2.66", "O 2.56 2.07 -0.99", "Zr 1.32 1.97 -2.88", "O 1.28 -0.14 3.54", "O 1.36 3.32 1.25", "Si -2.09 -1.37 -2.87", "O -2.04 3.19 0.56", "O -0.80 1.93 -3.24", "O 1.43 -2.59 -2.52", "O -2.23 -2.61 -1.83", "O 1.32 -3.48 1.26", "Zr 1.32 2.01 3.16", "Si -2.03 -1.40 3.13", "O -3.27 -1.40 2.07", "O -2.10 -3.52 0.55", "O -0.82 -1.39 -3.89", "O 3.41 -1.35 2.07", "O -4.19 -1.35 -0.27"]}, "warnings_in_any_run_including_those_set_aside": {"cutoff_below_recommended": "The cutoff of 420 eV is below the recommended 500 eV.", "changed_orbitals": "An atom's p, d or f electrons moved to other orbitals or atoms between two SCF runs.", "neb_electronic_states": "The barrier may be based on energies from two different electronic states.", "neb_end_point": "The last end point is at least 0.545 eV higher than another geometry on the same side of the energy maximum, so the barrier from this end point is underestimated.", "lost_moment": "An atom or the cell lost its initial magnetic moment."}, "run_times": ["a first look at one charge, with several r²SCAN relaxations side by side, in our DFT code (97 atoms): 354 s on 16 vCPUs (AMD EPYC).", "a stretch of the search, which is many r²SCAN relaxations and elastic bands, in our DFT code, 2 runs (97 to 325 atoms): 2,620 to 6,011 s each on 16 vCPUs (AMD EPYC).", "r²SCAN single point, in our DFT code, 2 runs (97 atoms): 17 to 20 s each on 16 vCPUs (AMD EPYC).", "r²SCAN single point, at the higher cutoff and on the finer mesh, in our DFT code, 3 runs (325 atoms): 105 to 114 s each on 16 vCPUs (AMD EPYC).", "relaxations in r²SCAN and then in HSE06, in our DFT code (97 atoms): 84 s on 16 vCPUs (AMD EPYC).", "elastic bands in r²SCAN and then in HSE06, with their ends' relaxations, in our DFT code, 2 runs (97 atoms): 356 to 360 s each on 16 vCPUs (AMD EPYC).", "HSE06 single point, in our DFT code (97 atoms): 54 s on 16 vCPUs (AMD EPYC).", "r²SCAN single points that test a closed shell against spin-polarised states, in our DFT code (325 atoms): 368 s on 16 vCPUs (AMD EPYC).", "r²SCAN and HSE06 single points that test a closed shell against spin-polarised states, in our DFT code, 2 runs (97 atoms): 187 to 212 s each on 16 vCPUs (AMD EPYC)."]}